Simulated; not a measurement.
{"formula": "V6CoIr5", "space_group": "C2/m", "property": "Bader charges", "method": {"name": "r²SCAN, with Bader's analysis of the density", "program": "our DFT code", "known_error": "In our tests on over 100 crystals, our DFT code's and VASP's mean charges of an element differed by 0.01 e in the median, and by about 0.3 e at most, in perchlorates, where our DFT code's match a calculation with all the electrons."}, "notes": ["Sites are numbered by element in the order of the structure's list, and are given only where an element's atoms differ by 0.05 e or more.", "A Bader charge is not an oxidation state: in a salt it's usually smaller, and in an alloy it also counts how the atoms share the space.", "Our own script averages the atoms' charges, and gives any maximum of the density on a bond between two like atoms of a non-metal or metalloid to those atoms.", "Electrons between the atoms, as in an electride, count as an atom's unless the density has a maximum there.", "The values leave out spin–orbit coupling.", "The remaining notes are on the crystal's structure and ground state.", "r²SCAN puts the magnetic metals Cr, Fe and Co too low in energy beside many of their compounds, so one that has been made can seem unstable, most of all where that element is among its competing phases.", "r²SCAN can give a metal moments that are too large, or that the real one lacks, and can choose the wrong order."], "structure": {"cell": {"a": 13.512, "b": 3.973, "c": 7.03, "beta": 121.16}, "sites": [["V", "4i", 0.1487, 0, 0.9057], ["V", "4i", 0.1789, 0, 0.4282], ["V", "4i", 0.4738, 0, 0.7316], ["Co", "2a", 0, 0, 0], ["Ir", "2c", 0, 0, 0.5], ["Ir", "4i", 0.3339, 0, 0.3048], ["Ir", "4i", 0.3353, 0, 0.8652]], "relaxed_in": "r²SCAN", "starting_structure": "a calculated one from the Alexandria database"}, "values": {"mean_charges_e": {"V": 1.15, "Co": -0.43, "Ir": -1.29}, "charges_of_unlike_sites_e": {"V1": 1.25, "V2": 1.05, "V3": 1.13, "Ir1": -1.24, "Ir2": -1.18, "Ir3": -1.42}, "mean_basin_volumes_Å3": {"V": 9.2, "Co": 12.8, "Ir": 18.6}}, "ground_state": {"method": "r²SCAN", "program": "our DFT code", "energy_above_hull_meV_per_atom": 49, "magnetic_order": "ferrimagnetic"}, "notes_on_the_results": {"notes": ["The remaining notes are on the crystal's structure and ground state.", "The crystal's relaxation began in space group Immm with 12 atoms in the primitive cell, and didn't keep that symmetry."]}, "run_times": {"this_property": ["Our DFT code, r²SCAN single point with Bader charges (12 atoms, 640 k-points, spin-polarised): 80 s on 16 vCPUs (AMD EPYC)."]}}